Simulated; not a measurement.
{"formula": "GaSe", "space_group": "P-6m2", "property": "Seebeck coefficient against doping and temperature", "of": {"carriers": "holes"}, "method": {"name": "Boltzmann equation at a constant relaxation time, on HSE06's bands with spin–orbit coupling, as our own script fitted them to its levels and r²SCAN's", "program": "The DFT code and BoltzTraP2 26.3.1"}, "notes": ["BoltzTraP2 interpolated the bands from 122 k-points that symmetry leaves distinct, and misses further points near the edges by about 2 meV.", "Each mass is that of one parabolic band with as many holes and the same conductivity or Seebeck coefficient.", "The values without an axis are for grains of all orientations side by side.", "While one sign of carrier conducts, the coefficient depends on how the relaxation time changes with energy, and not on its length. The second set of values has scattering in proportion to the density of states, which in doped crystals missed measurements by more, nearly always falling short, and sometimes had the wrong sign.", "The highest power factor is sought among the dopings of 10¹⁷ to 10²¹ per cm³ that give the coefficient the carriers' own sign, and leave the Fermi level within 0.5 eV of the gap.", "Doping only moves the Fermi level in the static crystal's bands, which is crude at 10²¹ per cm³. Phonon drag and polarons are left out, and whether the crystal can be so doped or so heated isn't calculated.", "The remaining notes are on the crystal's structure and ground state.", "The gap in r²SCAN+rVV10 is typically 20 to 30% too narrow, by our tests."], "caution": "Some of these results are doubtful; see the notes after them.", "values": {"net_doping_per_cm3": [1e+18, 1e+19, 1e+20, 1e+21], "seebeck_coefficient_microvolt_per_K": {"300 K": [429, 237, 84, 6], "600 K": [522, 326, 146, 16], "900 K": [574, 376, 187, 32]}, "seebeck_coefficient_with_scattering_by_density_of_states_microvolt_per_K": {"300 K": [372, 185, 52, -14], "600 K": [467, 272, 102, -9], "900 K": [520, 324, 140, 2]}, "seebeck_coefficient_by_axis_microvolt_per_K": {"a": {"300 K": [439, 247, 95, 31], "600 K": [540, 344, 165, 57], "900 K": [601, 404, 216, 80]}, "c": {"300 K": [427, 235, 81, -7], "600 K": [517, 321, 141, -10], "900 K": [566, 368, 178, -1]}}, "conductivity_over_relaxation_time_1e18_per_ohm_m_s": {"300 K": [0.076, 0.74, 6.6, 41], "600 K": [0.068, 0.67, 6.2, 38], "900 K": [0.062, 0.61, 5.8, 36]}, "conductivity_over_relaxation_time_by_axis_1e18_per_ohm_m_s": {"a": {"300 K": [0.02, 0.2, 2.0, 22], "600 K": [0.02, 0.2, 2.0, 22], "900 K": [0.021, 0.21, 2.1, 22]}, "c": {"300 K": [0.19, 1.8, 16, 78], "600 K": [0.16, 1.6, 15, 70], "900 K": [0.14, 1.4, 13, 63]}}, "undoped_seebeck_coefficient_microvolt_per_K": {"900 K": -91}, "undoped_seebeck_coefficient_with_scattering_by_density_of_states_microvolt_per_K": {"900 K": 256}, "undoped_seebeck_coefficient_by_axis_microvolt_per_K": {"a": {"900 K": -783}, "c": {"900 K": 652}}, "undoped_conductivity_over_relaxation_time_1e18_per_ohm_m_s": {"900 K": 9.6e-05}, "undoped_conductivity_over_relaxation_time_by_axis_1e18_per_ohm_m_s": {"a": {"900 K": 7.4e-05}, "c": {"900 K": 0.00014}}, "undoped_carriers_of_each_sign_per_cm3": {"900 K": 750000000000000.0}, "fermi_level_below_the_valence_band_top_eV": {"300 K": [-0.06, 0.0, 0.11, 0.48], "600 K": [-0.19, -0.06, 0.09, 0.47], "900 K": [-0.33, -0.15, 0.06, 0.46]}, "conductivity_mass_in_electron_masses": {"300 K": [0.37, 0.38, 0.43, 0.69], "600 K": [0.42, 0.42, 0.45, 0.74], "900 K": [0.46, 0.46, 0.49, 0.79]}, "seebeck_mass_in_electron_masses": {"300 K": [0.61, 0.61, 0.64, 0.21], "600 K": [0.62, 0.62, 0.63, 0.26], "900 K": [0.62, 0.62, 0.62, 0.36]}, "highest_power_factor_over_relaxation_time_1e10_W_per_m_K2_s": {"300 K": 5.2, "600 K": 13, "900 K": 21}, "doping_at_that_power_factor_per_cm3": {"300 K": 4e+19, "600 K": 1e+20, "900 K": 1e+20}, "seebeck_coefficient_at_that_power_factor_microvolt_per_K": {"300 K": 139, "600 K": 146, "900 K": 159}, "gap_of_these_bands_eV": 1.82}, "structure": {"cell": {"a": 3.755, "c": 16.06}, "sites": [["Ga", "2g", 0, 0, 0.0757], ["Ga", "2h", "1/3", "2/3", 0.4243], ["Se", "2g", 0, 0, 0.3523], ["Se", "2i", "2/3", "1/3", 0.1478]], "relaxed_in": "r²SCAN+rVV10", "starting_structure": "a measured one from the Crystallography Open Database"}, "ground_state": {"method": "r²SCAN+rVV10", "program": "dft", "energy_above_hull_meV_per_atom": 0, "magnetic_order": "none"}, "notes_on_the_results": {"notes": ["The bands are r²SCAN's, corrected by a fit to HSE06's own levels at 47 k-points. Near the edges the fit misses a point that is left out of it by about 12 meV, on average.", "The bands have a gap of 1.82 eV, against a gap of 1.44 eV in r²SCAN with spin–orbit coupling.", "Within 0.3 eV of their top, the valence bands have maxima at Γ (one valley). Near the conduction band's bottom the fit misses one of HSE06's own levels by 60 meV.", "The undoped values hang on the gap, and the coefficient above all on the assumption that electrons and holes have the same relaxation time. At 900 K the two sets disagree even in its sign, so the bands alone don't settle it. At 900 K they hold only for a perfect crystal, since a real one's defects can outnumber so few carriers. At 900 K the coefficient can be tens of μV/K off, since the sums count no state over 18 kT from the Fermi level. At 300 and 600 K the gap is too wide for the sums to give them."], "on_the_method": {"known_error": "In our only tests with gaps over 1 eV in r²SCAN, on three oxides and TiCoSb, whose gaps reach 2.2 eV, it fell short of all 14 measured coefficients, typically by a third."}}, "run_times": {"this_property": ["r²SCAN single point, 2 runs (8 atoms): 8 s (72 k-points) and 13 s (300 k-points) on 4 vCPUs (AMD EPYC).", "r²SCAN single point with band energies, 2 runs (8 atoms, 72 k-points): 10 s (bands at 3 k-points) and 17 s (bands at 56 k-points) on 4 vCPUs (AMD EPYC).", "r²SCAN+SOC single point with band energies, 3 runs (8 atoms, 72 k-points): from 17 s (bands at 33 k-points) to 21 s (bands at 78 k-points) on 16 vCPUs (AMD EPYC), summing to 56 s.", "r²SCAN+SOC single point with band energies, 3 runs (8 atoms, 72 k-points): from 25 s (bands at 5 k-points) to 31 s (bands at 7 k-points) on 4 vCPUs (AMD EPYC), summing to 82 s.", "Gaussian-process model of a hybrid's correction to the bands, 4 runs: 1 to 2 s each on 4 vCPUs (Intel Xeon), summing to 5 s.", "HSE06+SOC single point with band energies, 3 runs (8 atoms, 25 k-points, light settings): from 2.1 min (bands at 12 k-points) to 3.2 min (bands at 18 k-points) on 16 vCPUs, summing to 7.8 min.", "BoltzTraP2, band interpolation and Boltzmann transport (8 atoms, 12 bands, 122 irreducible k-points): 6 s on 4 vCPUs (Intel Xeon).", "BoltzTraP2, band interpolation and search for valleys (8 atoms, 12 bands, 122 irreducible k-points): 4 s on 4 vCPUs (Intel Xeon).", "Together these used 2.5 vCPU-hours."]}}